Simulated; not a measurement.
{"formula": "CoCu", "space_group": "R-3m", "property": "altermagnetism and spin splitting", "method": {"name": "r²SCAN", "program": "dft", "known_error": "Its classing of a given order agreed with a second analysis for all 137 antiferromagnets in our tests, so it is as sure as the calculated order and structure."}, "notes": ["These values belong to the calculated collinear order, which may well not be the real one, and another order would have others.", "The remaining notes are on the crystal's structure and ground state.", "r²SCAN puts the magnetic metals Cr, Fe and Co too low in energy beside many of their compounds, so one that has been made can seem unstable, most of all where that element is among its competing phases.", "r²SCAN can give a metal moments that are too large, or that the real one lacks, and can choose the wrong order."], "caution": "The crystal's structure or ground state is in some doubt; see the notes after the results.", "values": {"is_altermagnet": false, "largest_spin_moment_within_a_sphere_μB": 1.9}, "structure": {"cell": {"a": 2.491, "c": 24.732}, "sites": [["Co", "6c", 0, 0, 0.1275], ["Cu", "6c", 0, 0, 0.3756]], "relaxed_in": "r²SCAN", "starting_structure": "a calculated one from the Open Quantum Materials Database"}, "ground_state": {"method": "r²SCAN", "program": "dft", "energy_above_hull_meV_per_atom": 70, "magnetic_order": "antiferromagnetic", "kind_of_order_is_decided_in_this_method": false}, "notes_on_the_results": {"notes": ["In the calculated order, spins are parallel out to 6.07 Å, and opposed in all of the Co–Co pairs at 6.30 Å and in none at 6.56 Å. The real crystal's pattern can be another.", "It isn't an altermagnet, since a translation takes one spin's atoms to the other's, which makes the two spins' bands the same at every k-point. None of the orders that were searched is one.", "The remaining notes are on the crystal's structure and ground state.", "Another structure of this formula, one from OQMD in space group P3m1, lies 28 meV per atom below the crystal.", "The magnetic order is undecided, since the lowest states are too close to rank with confidence."]}}